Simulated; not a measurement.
{"formula": "BaMgIn2Sn", "space_group": "Imm2", "property": "plasma frequency and Fermi velocity", "method": {"name": "r²SCAN", "program": "The DFT code and BoltzTraP2 26.3.1", "known_error": "In our tests on 28 metals, its plasma frequencies missed the measured ones by 13% in the median and were mostly too high, most of all in the magnets Fe and FeSn, at 1.7 and 2.6 times the measured."}, "notes": ["BoltzTraP2 interpolated the bands from 4426 irreducible k-points. The sums over the Fermi surface are at 300 K, without spin–orbit coupling. The plasma frequency is Drude's, unscreened. All electrons are taken to have one mean free path λ, which isn't calculated. Correlations that make electrons heavier are left out."], "values": {"plasma_frequency_eV": 2.59, "rms_fermi_velocity_1e5_m_per_s": 5.46, "resistivity_times_mean_free_path_1e-16_ohm_m2": 43.2, "lowest_plasma_frequency_eV": 2.01, "highest_plasma_frequency_eV": 3.09, "resistivity_times_mean_free_path_along_best_axis_1e-16_ohm_m2": 32.0, "resistivity_times_mean_free_path_along_worst_axis_1e-16_ohm_m2": 61.3}, "structure": {"cell": {"a": 4.945, "b": 4.939, "c": 12.252}, "sites": [["Ba", "2a", 0, 0, 0], ["Mg", "2b", 0, 0.5, 0.2519], ["In", "2a", 0, 0, 0.6216], ["In", "2b", 0, 0.5, 0.748], ["Sn", "2a", 0, 0, 0.3879]], "relaxed_in": "r²SCAN", "starting_structure": "a calculated one from the Alexandria database"}, "ground_state": {"method": "r²SCAN", "program": "dft", "energy_above_hull_meV_per_atom": 43, "magnetic_order": "none"}, "notes_on_the_results": {"notes": ["The plasma frequency is 3.09 eV along a, 2.54 along b and 2.01 along c, with a root mean square of 2.59. On their own k-mesh, these sums have 0.26 states per eV and atom at the Fermi level.", "The resistivity times λ is 32.0 × 10⁻¹⁶ Ω m² along a, 45.5 along b and 61.3 along c, with a harmonic mean of 43.2."]}, "run_times": {"this_property": ["r²SCAN single point with band energies, 2 runs (5 atoms, 288 k-points): 16 s (bands at 93 k-points) and 22 s (bands at 258 k-points) on 4 vCPUs (AMD EPYC).", "r²SCAN single point with band energies, 8 runs (5 atoms, 288 k-points): from 9 s (bands at 320 k-points) to 35 s (bands at 2,213 k-points) on 16 vCPUs (AMD EPYC), summing to 2.6 min.", "BoltzTraP2, band interpolation and Boltzmann transport, 4 runs (5 atoms, 4 bands): from 4 s (93 irreducible k-points) to 12 s (1,586 irreducible k-points) on 4 vCPUs (AMD EPYC), summing to 26 s.", "BoltzTraP2, band interpolation and Boltzmann transport (5 atoms, 4 bands, 4,426 irreducible k-points): 67 s on 32 vCPUs (Intel Xeon).", "Together these used 81 vCPU-minutes."]}}